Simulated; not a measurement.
{"formula": "CaFeV(P2O7)2", "space_group": "P1", "property": "surface energy and band edges", "of": {"face": "(0 1 -1)", "terminations": ["O, with O at 0.19 Å and O at 0.31 Å beneath it as cut", "O, with O at 0.16 Å, O at 0.42 Å and CaP at 0.90 Å beneath it as cut"]}, "method": {"name": "r²SCAN+U (U = 2.5 eV on Fe and 1 eV on V) on a slab", "program": "dft"}, "notes": ["The cut breaks 3.9 Ca–O (2.35 to 2.41 Å), 3.9 V–O (1.95 to 2.00 Å) and 2.0 Fe–O (2.02 Å) bonds per nm², for the two new faces together.", "The slab's two sides differ, so its energy and stress are their means, and any pair of numbers is in the order of the terminations.", "With a U, the d or f electrons at a face may have several states, and no other was sought.", "The slab is bare and stoichiometric. A learned potential (PET-OMat) chose its cut.", "The remaining notes are on the crystal's structure and ground state.", "In our tests on oxides, the gap in r²SCAN with a U missed measured ones by 0.5 eV on average, and was about as often too wide as too narrow.", "r²SCAN+U can choose the wrong magnetic order, or give one to a crystal that really has none."], "caution": "Some of these results are doubtful; see the notes after them.", "values": {"mean_surface_energy_J_per_m2": null, "ionisation_energy_eV": null, "electron_affinity_eV": null}, "structure": {"cell": {"a": 4.842, "b": 7.149, "c": 7.947, "alpha": 89.17, "beta": 88.82, "gamma": 73.11}, "sites": [["Ca", "1a", -0.0103, -0.0062, 0.0139], ["Fe", "1a", 0.012, 0.0052, 0.5646], ["V", "1a", 0.5688, 0.4749, 0.0732], ["P", "1a", 0.025, 0.6168, 0.8318], ["P", "1a", 0.1817, 0.2548, 0.2743], ["P", "1a", 0.4067, 0.2294, 0.7636], ["P", "1a", 0.5721, 0.8573, 0.3305], ["O", "1a", 0.0679, 0.2372, 0.4486], ["O", "1a", 0.1903, 0.6453, 0.9895], ["O", "1a", 0.1914, 0.1093, 0.7774], ["O", "1a", 0.235, 0.4529, 0.7198], ["O", "1a", 0.3642, 0.0345, 0.2143], ["O", "1a", 0.3749, 0.3855, 0.2626], ["O", "1a", 0.4009, 0.8448, 0.4887], ["O", "1a", 0.5454, 0.231, 0.9355], ["O", "1a", 0.6236, 0.1678, 0.6238], ["O", "1a", 0.6334, 0.6902, 0.2104], ["O", "1a", 0.7598, 0.5554, 0.8751], ["O", "1a", 0.8453, 0.9192, 0.3553], ["O", "1a", 0.9497, 0.293, 0.1392], ["O", "1a", 0.9527, 0.8107, 0.738]], "relaxed_in": "r²SCAN+U (U = 2.5 eV on Fe and 1 eV on V)", "starting_structure": "a calculated one from the Alexandria database", "slab": {"atoms": 84, "thickness_A": 20.6, "surface_cell": {"a": 4.84, "b": 10.77, "gamma": 102.0}}}, "ground_state": {"method": "r²SCAN+U", "program": "dft", "energy_above_hull_meV_per_atom": 18, "magnetic_order": "ferrimagnetic", "kind_of_order_is_decided_in_this_method": false}, "notes_on_the_results": {"notes": ["Those differ slightly, which adds to the error of any difference between the runs, and can by itself fail a check.", "As cut, the slab has an electric field inside, from a polar cut or from charge that passes between its sides, and it wasn't relaxed. Another termination of this face needn't have one. Such a field tilts a slab's levels, and makes its energy depend on its thickness. So its figures are unreliable, and none is given as a value.", "The remaining notes are on the crystal's structure and ground state.", "The magnetic order is undecided, since the lowest states are too close to rank with confidence."], "on_the_method": {"known_error": "None applies, since it gives no value."}}, "run_times": {"this_property": ["The learned potential PET-OMat, first guess at the structure, which DFT may not use (21 atoms): 17 s on 4 vCPUs (AMD EPYC).", "The learned potential PET-OMat, screening and relaxations of candidate slabs, 5 runs (at most 96 atoms): from 1.9 min (1 face) to 11 min (14 faces) on 16 vCPUs, summing to 24 min.", "r²SCAN+U single point, 2 runs (spin-polarised, cell with vacuum): 7.0 min (63 atoms, 10 k-points) and 40 min (126 atoms, 9 k-points) on 16 vCPUs (AMD EPYC).", "r²SCAN+U single point, 2 runs (84 atoms, spin-polarised, cell with vacuum): 52 min (10 k-points) and 2.2 h (72 k-points) on 32 vCPUs (Intel Xeon).", "r²SCAN+U single point, 18 runs (spin-polarised): from 16 s (21 atoms, 50 k-points) to 35 min (63 atoms, 84 k-points, cell with vacuum) on 16 vCPUs, summing to 2.6 h.", "r²SCAN+U single point (126 atoms, 48 k-points, spin-polarised, cell with vacuum): 25 min on 32 vCPUs (AMD EPYC).", "r²SCAN+U single point, with its SCF unconverged, 2 runs (spin-polarised, cell with vacuum): 21 min (84 atoms, 10 k-points) and 48 min (126 atoms, 9 k-points) on 16 vCPUs (AMD EPYC).", "r²SCAN+U single point, with its SCF unconverged (84 atoms, 72 k-points, spin-polarised, cell with vacuum): 1.9 h on 32 vCPUs (Intel Xeon).", "r²SCAN+U single point, out of memory, 2 runs (spin-polarised, cell with vacuum): 8 s (126 atoms, 9 k-points) and 21 s (84 atoms, 72 k-points) on 32 vCPUs.", "r²SCAN+U relaxation in a fixed cell, 8 runs (spin-polarised): from 29 s (21 atoms, 54 k-points, 6 steps) to 33 min (105 atoms, 30 k-points, cell with vacuum, 10 steps) on 16 vCPUs, summing to 66 min.", "r²SCAN+U single point with band energies, 2 runs (spin-polarised): 16 s (21 atoms, 32 k-points, bands at 1 k-point) and 30 min (105 atoms, 56 k-points, bands at 20 k-points, cell with vacuum) on 16 vCPUs.", "HSE06 single point with band energies (21 atoms, 32 k-points, bands at 4 k-points, spin-polarised): 1.8 min on 16 vCPUs (AMD EPYC).", "Together these used 279 vCPU-hours.", "These runs were for 5 cuts of its faces together."]}}